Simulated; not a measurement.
{"formula": "Al10Si2O19", "space_group": "Pm", "property": "band gap under pressure", "method": {"name": "r²SCAN, from cells of slightly less and more volume with the shape and atoms relaxed, at 0 K", "program": "dft", "known_error": "In our tests of r²SCAN on nine mostly stiff crystals without moments, the gap's dE/d ln V was on average 1.0 eV from the measured one and its dE/dP 7 meV per GPa, though a soft crystal's error per GPa can be many times that."}, "notes": ["The remaining notes are on the crystal's structure and ground state.", "The gap in r²SCAN is typically 20 to 30% too narrow, by our tests."], "caution": "The crystal's structure or ground state is in some doubt; see the notes after the results.", "values": {"gap_slope_with_pressure_meV_per_GPa": 56.3, "gap_slope_with_log_volume_eV": -6.14, "least_direct_gap_slope_with_log_volume_eV": -6.16, "hydrostatic_bulk_modulus_GPa": 109}, "measured": ["Measured on Al5SiO9.5 (alloy, mullite, Pbam): bulk modulus 169.4 GPa (single crystal, 298 K, derived from single-crystal elastic constants, Brillouin spectroscopy)."], "structure": {"cell": {"a": 7.392, "b": 2.907, "c": 16.04, "beta": 90.09}, "sites": [["Al", "1a", 0, 0, 0], ["Al", "1a", 0.0256, 0, 0.2399], ["Al", "1a", 0.0871, 0, 0.5488], ["Al", "1a", 0.5062, 0, 0.5267], ["Al", "1a", 0.5989, 0, 0.9764], ["Al", "1a", 0.897, 0, 0.8201], ["Al", "1b", 0.2395, 0.5, 0.3914], ["Al", "1b", 0.2623, 0.5, 0.8842], ["Al", "1b", 0.7388, 0.5, 0.1352], ["Al", "1b", 0.7685, 0.5, 0.6535], ["Si", "1a", 0.3919, 0, 0.6997], ["Si", "1a", 0.4129, 0, 0.2333], ["O", "1a", 0.1238, 0, 0.3416], ["O", "1a", 0.1278, 0, 0.8415], ["O", "1a", 0.229, 0, 0.1821], ["O", "1a", 0.3072, 0, 0.6049], ["O", "1a", 0.3785, 0, 0.4377], ["O", "1a", 0.4217, 0, 0.9029], ["O", "1a", 0.5979, 0, 0.1801], ["O", "1a", 0.6063, 0, 0.6854], ["O", "1a", 0.8134, 0, 0.9234], ["O", "1a", 0.8714, 0, 0.0901], ["O", "1a", 0.912, 0, 0.6215], ["O", "1b", 0.0923, 0.5, 0.4908], ["O", "1b", 0.1272, 0.5, 0.9827], ["O", "1b", 0.3403, 0.5, 0.7435], ["O", "1b", 0.4198, 0.5, 0.2897], ["O", "1b", 0.5917, 0.5, 0.0359], ["O", "1b", 0.6265, 0.5, 0.5494], ["O", "1b", 0.8432, 0.5, 0.765], ["O", "1b", 0.8971, 0.5, 0.2271]], "relaxed_in": "r²SCAN", "starting_structure": "a calculated one from the Materials Project"}, "ground_state": {"method": "r²SCAN", "program": "dft", "energy_above_hull_meV_per_atom": 88, "band_gap_eV": 4.44, "magnetic_order": "none"}, "notes_on_the_results": {"notes": ["With 2% less and more volume (steps of 0.02 in ln V), and the shape and atoms relaxed, the pressure changes by +2.27 and −2.09 GPa, which is a bulk modulus of 109 GPa. Each 1% of volume changes a by 0.37%, b by 0.11% and c by 0.52%, and the angles too.", "The r²SCAN gap changes by +122 meV when squeezed and by −124 meV when stretched, so dE/d ln V is −6.14 eV and dE/dP is 56.3 meV per GPa.", "The gap stays direct, so the least direct gap has nearly the same slope.", "The remaining notes are on the crystal's structure and ground state.", "Another structure of this formula, one from the Materials Project in space group Pm too but with its atoms arranged differently, lies 13 meV per atom below the crystal."]}, "run_times": {"this_property": ["r²SCAN relaxation in a fixed cell, 7 runs (31 atoms, 120 k-points): from 26 s (2 steps) to 56 s (6 steps) on 16 vCPUs (AMD EPYC), summing to 5.3 min.", "r²SCAN single point with band energies, 3 runs (31 atoms, 30 k-points): from 14 s to 15 s (both of those: bands at 40 k-points) on 16 vCPUs (AMD EPYC), summing to 43 s.", "Together these used 97 vCPU-minutes."]}}